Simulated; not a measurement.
{"formula": "CsFeO2", "space_group": "Fd-3m", "property": "relaxed structure and formation energy", "method": {"name": "r²SCAN+U (U = 2.5 eV on Fe)", "program": "dft", "known_error": "On oxides and halides with a U in our tests, it missed measured formation enthalpies by 0.03 eV per atom and volumes by 1% on average. Its competing phases and elements may have used any of our builds. Put on one zero, their energies agreed within 0.13 meV per atom in nine of ten, but about one magnetic run in fifty ended in another state."}, "notes": ["The hull is built from a list of measured and predicted phases of these elements, in the same method. Most of those were relaxed by a learned potential and then loosely by DFT, which in a few left the potential's cell as it was.", "The energies of the metals with a U, and of O₂, F₂ and Cl₂, each have a shift that is fitted to measured formation enthalpies.", "The formation energy is relative to bcc Cs, Fe's fitted energy and O₂'s fitted energy.", "A real form can lie above another if it is made at high pressure or temperature. DFT can also misrank two forms, as r²SCAN puts rutile above anatase, and hcp Co above bcc.", "In our tests on oxides, the gap in r²SCAN with a U missed measured ones by 0.5 eV on average, and was about as often too wide as too narrow.", "r²SCAN+U can choose the wrong magnetic order, or give one to a crystal that really has none."], "caution": "Some of these results are doubtful; see the notes after them.", "values": {"formation_energy_eV_per_atom": -1.756, "energy_above_hull_meV_per_atom": 23, "band_gap_eV": 3.92, "gap_is_direct": false, "least_direct_gap_eV": 3.97, "density_g_per_cm3": 4.71, "volume_Å3_per_atom": 19.45, "magnetic_order": "antiferromagnetic", "kind_of_order_is_decided_in_this_method": true, "net_moment_μB_per_formula_unit": 0.0, "dimensions_of_bonding": 3, "is_polar": false, "nearest_neighbours_Å": {"Fe–O": 1.85, "Cs–O": 3.54}, "neighbours": {"Cs": "12 O at 3.54 Å", "Fe": "4 O at 1.85 Å [FeO₄ tetrahedron]", "O": "2 Fe at 1.85 Å (180° apart) and 6 Cs at 3.54 Å"}, "shortest_distances_of_other_pairs_Å": {"Cs–Cs": 3.7, "Cs–Fe": 3.7, "Fe–Fe": 3.7}, "lowest_mixture_of_other_formulas": [{"formula": "Cs4Fe2O5", "space_group": "C2/c", "share_of_atoms": 0.688, "formation_energy_eV_per_atom": -1.657, "structure_is_from": "the Materials Project"}, {"formula": "Fe2O3", "space_group": "R-3c", "share_of_atoms": 0.312, "formation_energy_eV_per_atom": -1.703, "structure_is_from": "the Materials Project"}], "energy_above_that_mixture_meV_per_atom": -85}, "structure": {"origin_choice": 2, "cell": {"a": 8.538}, "sites": [["Cs", "8a", 0.125, 0.125, 0.125], ["Fe", "8b", 0.375, 0.375, 0.375], ["O", "16d", 0.5, 0.5, 0.5]], "relaxed_in": "r²SCAN+U (U = 2.5 eV on Fe)", "before_relaxation": {"source": "a calculated one from the Materials Project", "space_group": "Fd-3m", "origin_choice": 2, "cell": {"a": 8.601}, "sites": [["Cs", "8a", 0.125, 0.125, 0.125], ["Fe", "8b", 0.375, 0.375, 0.375], ["O", "16d", 0.5, 0.5, 0.5]]}}, "notes_on_the_results": {"notes": ["A learned potential took the relaxation's first steps, and DFT finished it. Its relaxation looked for no distortion of lower symmetry, except any that an order of spins or orbitals brings. A separate calculation of its harmonic phonons, in the same method, gave an imaginary mode. That may mean that the crystal would distort at 0 K, but in a metal or a magnet it can also be only an error of that calculation. These values are for the structure as given.", "Through its 4 O, Fe shares corners with 4 Fe (Fe–O–Fe 180°). That count leaves out Cs.", "The crystal lies 23 meV per atom above another structure of this formula, one from the Materials Project in space group Pbca. That structure has a formation energy of −1.780 eV per atom and 18.4 Å³ per atom, and is listed with 64 atoms in its primitive cell. On its own mesh of k-points, that structure's gap is 3.7 eV in r²SCAN+U (a full calculation may find another magnetic order, and a gap that differs by about 1 eV). The Materials Project or the COD lists a sample in that space group.", "The relaxed crystal is itself among the listed phases, one from the Materials Project, and the Materials Project or the COD lists a sample in its space group.", "Occupations of the d shells' natural orbitals, out of 1 for each spin, with U = 2.5 eV on Fe: Fe, majority 0.99 × 2, 0.98 × 3 and minority 0.23 × 3, 0.15 × 2.", "The band gap is indirect, from X to W. The least direct gap lies at W."]}, "run_times": {"relaxation_and_ground_state": ["r²SCAN+U single point, 9 runs (spin-polarised): from 6 s (8 atoms, 4×4×4 k-mesh) to 15 s (8 atoms, 4×4×4 k-mesh, light settings) on 4 vCPUs, summing to 82 s.", "r²SCAN+U relaxation, 2 runs (8 atoms, 4×4×4 k-mesh, spin-polarised): 10 s (4 steps) and 14 s (5 steps) on 4 vCPUs (AMD EPYC).", "r²SCAN+U single point (8 atoms, 4×4×4 k-mesh, light settings): 4 s on 4 vCPUs (AMD EPYC).", "r²SCAN+U single point with band energies, 3 runs (8 atoms, 6×6×6 k-mesh, spin-polarised): from 9 s (bands at 6 k-points) to 15 s (bands at 29 k-points) on 4 vCPUs (AMD EPYC), summing to 38 s.", "Together these used 9.9 vCPU-minutes."]}}